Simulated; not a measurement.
{"formula": "BrF4·2HF", "space_group": "Pc", "property": "magnetic ground state among collinear orders", "method": {"name": "r²SCAN+rVV10", "program": "dft", "known_error": "On insulators without a U in our tests, it told rightly whether a magnet has a net moment or is an antiferromagnet in 124 of 135, missed measured ordered moments by 0.4 μB on average, and gave an order to 9 of 22 that really have none. Its competing phases and elements may have used any of our builds. Put on one zero, their energies agreed within 0.13 meV per atom in nine of ten, but about one magnetic run in fifty ended in another state."}, "notes": ["The moments are spins alone, and a site's is that within a sphere whose radius is about 0.4 of its atom's shortest bond.", "A label such as F4 counts that element's sites, in the structure's order."], "caution": "Some of these results are doubtful; see the notes after them.", "values": {"magnetic_order": "antiferromagnetic", "kind_of_order_is_decided_in_this_method": true, "net_moment_μB_per_formula_unit": 0.0, "site_moments_μB": {"Br": [0.2, -0.2], "F4": [0.12, -0.12], "F3": [0.12, -0.12], "F5": [0.13, -0.13], "F2": [0.13, -0.13]}, "list_of_orders": [{"order": "spins opposed in all of the Br–Br pairs at 4.13 Å, all at 4.22 Å and half at 6.81 Å", "energy_meV_per_magnetic_atom": -3.7}, {"order": "the ground state's order (spins opposed in all of the Br–Br pairs at 4.13 Å, none at 4.22 Å and half at 6.81 Å)", "energy_meV_per_magnetic_atom": -2.0}, {"order": "spins opposed in none of the Br–Br pairs at 4.13 Å, all at 4.22 Å and none at 6.81 Å", "energy_meV_per_magnetic_atom": -1.8}, {"order": "spins opposed in none of the Br–Br pairs at 4.13 Å, all at 4.22 Å and all at 6.81 Å", "energy_meV_per_magnetic_atom": -1.8}, {"order": "parallel spins", "energy_meV_per_magnetic_atom": 0}]}, "structure": {"cell": {"a": 4.225, "b": 4.133, "c": 12.975, "beta": 98.52}, "sites": [["H", "2a", 0, 0.1216, 0], ["H", "2a", 0.0739, 0.3757, 0.5038], ["Br", "2a", 0.496, 0.2931, 0.2439], ["F", "2a", 0.1963, 0.4249, 0.0148], ["F", "2a", 0.2607, 0.1312, 0.3383], ["F", "2a", 0.3911, 0.066, 0.6635], ["F", "2a", 0.6855, 0.4248, 0.8414], ["F", "2a", 0.8189, 0.3732, 0.168], ["F", "2a", 0.879, 0.0777, 0.4908]], "relaxed_in": "r²SCAN+rVV10", "starting_structure": "a calculated one from the Alexandria database"}, "ground_state": {"method": "r²SCAN+rVV10", "program": "dft", "energy_above_hull_meV_per_atom": 69}, "notes_on_the_results": {"notes": ["By their coarse meshes of k-points, the list's energies can be several meV off.", "The crystal's relaxation began in space group P2_1/c with 18 atoms in the primitive cell, and didn't keep that symmetry.", "Spins are parallel out to 2.56 Å, and opposed in all of the Br–F3 pairs at 2.86 Å and in all of the F3–F4 pairs at 2.87 Å.", "This is the lowest state found from 20 collinear starts. The list's distances and energies, per magnetic atom, are from rougher runs with fewer k-points, on one structure from earlier in the search, far from the final one. With the two compared states relaxed and with the full k-points, this state lies 32 meV per magnetic atom below parallel spins. The order that is lowest in the list ends 24 meV per magnetic atom above this one. The list leaves out further states, from 0.0 up. The atoms that count as magnetic here are all of the Br and 2/3 of the F.", "This order ends lower than in the list, after a relaxation that shifts atoms by up to 0.25 Å.", "Where a spin is spread over several atoms, as here, the gap in r²SCAN+rVV10 was typically about half of HSE06's in our tests."]}}